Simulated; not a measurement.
{"formula": "Y3Mg3PtAl2", "space_group": "P-62m", "property": "relaxed structure and formation energy", "method": {"name": "r²SCAN", "program": "dft", "known_error": "On alloys and other crystals with few anions or none in our tests, it missed measured formation enthalpies by 0.05 eV per atom and volumes by 1.5% on average. Its competing phases and elements may have used any of our builds. Put on one zero, their energies agreed within 0.13 meV per atom in nine of ten, but about one magnetic run in fifty ended in another state."}, "notes": ["A learned potential took the relaxation's first steps, and DFT finished it. No distortion of lower symmetry was looked for, except any that an order of spins or orbitals brings, so the crystal may be unstable against one.", "The values with spin–orbit coupling rest on a further run, with no atom moved. All the others leave it out.", "The hull is built from a list of measured and predicted phases of these elements, in the same method. Most of those were relaxed by a learned potential and then loosely by DFT, which in a few left the potential's cell as it was.", "In our tests the cohesive energies of 22 transition metals missed by 0.4 eV per atom on average, and a compound carries its elements' errors in proportion.", "The states at the Fermi level are averaged over about 0.1 eV.", "The formation energy is relative to hcp Y (ferromagnetic in r²SCAN, unlike the real metal; the moments lower that metal by about 40 meV per Y atom), hcp Mg, fcc Pt and fcc Al.", "Our list of phases has no other structure of this formula, so none was compared."], "values": {"formation_energy_eV_per_atom": -0.572, "energy_above_hull_meV_per_atom": 10, "cohesive_energy_eV_per_atom": 3.94, "band_gap_eV": 0.0, "states_at_fermi_level_per_eV_per_atom": 0.62, "unenhanced_sommerfeld_coefficient_mJ_per_K2_per_mol_of_atoms": 1.47, "density_g_per_cm3": 4.74, "volume_Å3_per_atom": 22.93, "magnetic_order": "none", "formation_energy_with_spin_orbit_eV_per_atom": -0.566, "band_gap_with_spin_orbit_eV": 0.0, "states_at_fermi_level_with_spin_orbit_per_eV_per_atom": 0.63, "dimensions_of_bonding": 3, "is_polar": false, "nearest_neighbours_Å": {"Mg–Pt": 2.79, "Mg–Al": 2.89, "Y–Pt": 3.0}, "neighbours": {"Y": "1 Pt at 3.00 Å, 4 Al at 3.13 Å and 6 Mg (4 at 3.40 and 2 at 3.43 Å)", "Mg": "2 Pt at 2.79 Å, 2 Al at 2.89 Å, 2 Mg at 3.01 Å and 6 Y (4 at 3.40 and 2 at 3.43 Å)", "Pt": "6 Mg at 2.79 Å and 3 Y at 3.00 Å", "Al": "3 Mg at 2.89 Å and 6 Y at 3.13 Å"}, "shortest_distances_of_other_pairs_Å": {"Y–Y": 3.88}, "lowest_mixture_of_other_formulas": [{"formula": "YMgAl", "space_group": "P-62m", "share_of_atoms": 0.667, "formation_energy_eV_per_atom": -0.364, "structure_is_from": "the Materials Project"}, {"formula": "YMgPt", "space_group": "Pnma", "share_of_atoms": 0.333, "formation_energy_eV_per_atom": -1.016, "structure_is_from": "our own calculations"}], "energy_above_that_mixture_meV_per_atom": 10}, "structure": {"cell": {"a": 7.388, "c": 4.367}, "sites": [["Y", "3f", 0.4062, 0, 0], ["Mg", "3g", 0.7645, 0, 0.5], ["Pt", "1a", 0, 0, 0], ["Al", "2d", "1/3", "2/3", 0.5]], "relaxed_in": "r²SCAN", "before_relaxation": {"source": "a calculated one from the Open Quantum Materials Database", "space_group": "P-62m", "cell": {"a": 7.408, "c": 4.358}, "sites": [["Y", "3f", 0.4062, 0, 0], ["Mg", "3g", 0.7626, 0, 0.5], ["Pt", "1a", 0, 0, 0], ["Al", "2d", "1/3", "2/3", 0.5]]}}, "notes_on_the_results": {"notes": ["No lower state came from starting with parallel or opposed spins."]}, "run_times": {"relaxation_and_ground_state": ["The learned potential PET-MAD, first guess at the structure, which DFT may not use (9 atoms): 12 s on 4 vCPUs (AMD EPYC).", "r²SCAN single point, 9 runs: from 8 s (9 atoms, 200 k-points, light settings) to 36 s (18 atoms, 100 k-points, spin-polarised, light settings) on 4 vCPUs (AMD EPYC), summing to 3.0 min.", "r²SCAN single point, 3 runs (18 atoms, spin-polarised, light settings): from 25 s to 31 s (both of those: 144 k-points) on 16 vCPUs (AMD EPYC), summing to 82 s.", "r²SCAN relaxation (9 atoms, 225 k-points, 4 steps): 16 s on 4 vCPUs (AMD EPYC).", "r²SCAN single point with band energies (9 atoms, 243 k-points, bands at 116 k-points): 10 s on 16 vCPUs (AMD EPYC).", "r²SCAN single point with density of states (9 atoms, 112 k-points, 896-point k-mesh for the density of states): 16 s on 4 vCPUs (AMD EPYC).", "r²SCAN+SOC single point with density of states (9 atoms, 112 k-points, 896-point k-mesh for the density of states): 19 s on 16 vCPUs (AMD EPYC).", "Together these used 45 vCPU-minutes."]}}